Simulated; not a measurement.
{"formula": "EuGe(BO3)2", "space_group": "R-3", "property": "band gap", "method": {"name": "HSE06, without phonons or spin–orbit coupling", "program": "our DFT code", "known_error": "In our tests on three rock-salt chalcogenides of divalent europium, HSE06's gap was 1 to 1.5 eV narrower than the measured one, and we have no test on its other compounds."}, "notes": ["Whether the gap is direct is judged in the zone of the magnetic cell, which is twice as large as the crystal's primitive cell and folds its bands.", "With divalent europium this gap depends on the code: VASP's is usually about 0.3 eV narrower than our DFT code's.", "HSE06 with spin–orbit coupling isn't set up here for magnets.", "The remaining notes are on the crystal's structure and ground state.", "r²SCAN can make the volume of a compound of divalent Eu 5% too small.", "r²SCAN puts europium's filled 4f states too high, so the real gap may be much wider than r²SCAN's.", "r²SCAN can choose the wrong magnetic order, or give one to a crystal that really has none."], "caution": "The crystal's structure or ground state is in some doubt; see the notes after the results.", "values": {"band_gap_eV": 2.43, "gap_type": "direct", "least_direct_gap_eV": 2.43, "band_gap_with_spin_orbit_eV": null}, "structure": {"cell": {"a": 4.782, "c": 16.37}, "sites": [["Eu", "3a", 0, 0, 0], ["Ge", "3b", 0, 0, 0.5], ["B", "6c", 0, 0, 0.2298], ["O", "18f", 0.0199, 0.4158, 0.9012]], "relaxed_in": "r²SCAN", "starting_structure": "a calculated one from the Open Quantum Materials Database"}, "ground_state": {"method": "r²SCAN", "program": "our DFT code", "energy_above_hull_meV_per_atom": 46, "band_gap_eV": 0.4, "magnetic_order": "antiferromagnetic"}, "notes_on_the_results": {"notes": ["The remaining notes are on the crystal's structure and ground state.", "Going by its formulas, the lowest mixture of competing phases holds more trivalent Eu than the crystal does. r²SCAN binds that ion too weakly, and so puts the crystal too low against that mixture."]}, "run_times": {"this_property": ["Our DFT code, HSE06 single point with band energies (20 atoms, 45 k-points, bands at 8 k-points, spin-polarised): 57 s on 16 vCPUs (Intel Xeon)."]}}